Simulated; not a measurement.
{"material": "amorphous Si₇₃Ba₂₁Y₆ oxynitride with 60% N", "nominal_atomic_percent": {"Ba": 8.92, "N": 34.51, "O": 23.01, "Si": 31.01, "Y": 2.55}, "how_its_cells_were_made": "The learned potential PET-MAD-S 1.6 cooled 6 melts of about 100 atoms (starting temperature 3900 to 4300 K) at 85 to 94 K/ps, with its pressure corrected to DFT's, to 45% of their starting temperature, and then to 300 K in a few ps. VASP, in r²SCAN+rVV10 without spin, then relaxed each glass's atoms and volume at 0 K. Springs kept the hot anions from pairing. So fast a quench leaves more disorder than a real glass has, and the composition may really crystallise or unmix.", "cell": "Number 4 of 6. One cell's values scatter about the glass's.", "atoms_in_the_cell": {"Ba": 9, "N": 34, "O": 23, "Si": 31, "Y": 2}, "structure": {"method": "A learned potential's quench, last relaxed in r²SCAN+rVV10 by our DFT code.", "cubic_cell_side_angstrom": 11.359, "positions_angstrom": {"Ba": [[4.69, 4.04, 6.97], [9.51, 0.87, 10.72], [5.87, 9.1, 1.48], [5.92, 8.26, 6.77], [2.12, 9.57, 3.29], [2.36, 0.81, 8.39], [9.21, 10.46, 3.97], [2.36, 6.66, 0.87], [7.82, 5.79, 3.96]], "N": [[7.04, 2.45, 6.92], [4.72, 1.27, 1.47], [0.43, 4.44, 0.5], [0.81, 9.1, 0.19], [9.72, 7.49, 4.66], [11.02, 4.91, 9.25], [7.95, 7.26, 8.69], [7.5, 5.46, 1.23], [3.25, 7.26, 9.79], [7.41, 7.75, 11.18], [6.8, 2.9, 9.54], [0.03, 5.11, 5.14], [10.09, 6.8, 11.23], [2.61, 5.4, 3.62], [2.15, 3.42, 5.63], [4.98, 6.73, 2.6], [6.59, 0.4, 5.56], [10.23, 6.52, 7.22], [3.83, 2.75, 3.64], [9.47, 2.35, 8.5], [7.7, 2.4, 1.38], [0.57, 7.63, 9.26], [1.09, 7.41, 5.17], [5.08, 5.7, 11.27], [0.1, 6.24, 2.66], [1.63, 5.82, 7.33], [9.66, 9.32, 10.08], [6.7, 2.9, 4.14], [9.14, 4.15, 11.05], [2.2, 0.75, 2.63], [0.94, 3.34, 3.04], [8.83, 7.79, 2.25], [3.84, 7.07, 5.45], [0.6, 2.38, 9.74]], "O": [[11.06, 1.02, 3.56], [4.47, 1.54, 10.14], [6.32, 0.36, 8.58], [9.71, 4.08, 2.41], [8.98, 1.71, 5.1], [8.2, 4.69, 8.09], [6.27, 9.44, 4.24], [6.78, 0.14, 2.69], [4.44, 1.4, 7.1], [3.36, 9.3, 0.88], [2.48, 8.39, 7.37], [0.22, 1.77, 0.98], [6.64, 0.54, 11.22], [5.08, 4.91, 4.54], [2.54, 0.2, 11.18], [2.45, 9.75, 9.54], [5.4, 4.12, 2.06], [7.5, 6.39, 6.27], [0.12, 3.38, 7.16], [5.39, 5.89, 8.62], [11.12, 9.07, 3.02], [2.61, 2.73, 0.26], [4.42, 11.35, 3.86]], "Si": [[8.43, 3.87, 1.2], [8.45, 8.2, 9.94], [1.08, 6.06, 4.06], [5.33, 3.56, 3.59], [8.52, 6.99, 0.86], [4.15, 6.2, 4.02], [2.24, 9.9, 11.23], [4.53, 6.33, 9.87], [5.69, 5.6, 1.48], [5.99, 11.0, 4.15], [10.88, 3.23, 8.74], [6.5, 1.28, 1.42], [7.97, 3.02, 8.27], [3.75, 1.21, 2.93], [10.29, 7.69, 3.06], [0.98, 2.85, 11.29], [2.17, 8.22, 8.99], [11.29, 4.54, 2.14], [10.48, 5.13, 10.84], [2.38, 7.15, 6.29], [10.98, 8.36, 10.6], [7.4, 1.98, 5.3], [6.0, 1.05, 7.09], [8.52, 6.25, 7.5], [3.59, 1.42, 0.18], [0.18, 6.24, 8.34], [1.11, 4.46, 6.4], [10.78, 6.78, 5.65], [6.11, 1.42, 9.88], [0.81, 1.61, 2.52], [2.43, 3.67, 3.99]], "Y": [[7.19, 5.28, 10.11], [10.76, 2.75, 4.88]]}}, "density": {"method": "The volume that VASP's r²SCAN+rVV10 gave after the learned potential's quench.", "known_error": "It was 4% from the measured density (root mean square) in 45 oxide glasses and dense films.", "g_per_cm3": 3.54}, "thermal_conductivity": {"method": "Calculated by the harmonic theory of Allen and Feldman, in r²SCAN+rVV10 without spin, by our plane-wave PAW DFT code. That relaxed the cell's atoms again at its volume, to 0.003 eV/Å, and found its force constants by perturbation theory, at 500 eV and Γ. They were interpolated to 4×4×4 wavevectors, with the long-ranged forces of the Born charges. A mode's diffusivity sums its couplings to the others by the heat flux, and we gave that sum's delta function a Gaussian's standard deviation of 1.5 meV, which is four spacings of the lower half of the modes. The modes have Bose–Einstein statistics, and the structure is frozen at every temperature. Anharmonicity, the long free paths of sound waves, any electrons' heat and a film's interfaces are left out.", "known_error": "It usually reads low, and it failed its check on films. For about 55 bulk oxide glasses at room temperature, it gave a median 0.8 of the measured value, and 0.65 to 1.1 for eight in ten. About a quarter of those were measured as diffusivities, which we multiplied by our own heat capacities. For 19 oxide and nitride films the median was 0.8 too, but that range was 0.5 to 1.6, and it predicted the changes between one laboratory's films no better than assuming none. In–Zn and In–Ga–Zn oxides read 0.45 to 0.75, and no oxide of Hf or Zr could be checked. Other temperatures are nearly unchecked, and the cold values can be much lower still, as Si₃N₄'s was at 100 K.", "at_300_k_w_per_m_k": 0.656, "along_x_y_and_z_at_300_k_w_per_m_k": [0.709, 0.392, 0.866], "by_temperature_w_per_m_k": {"100 K": 0.289, "150 K": 0.423, "200 K": 0.524, "250 K": 0.599, "300 K": 0.656, "400 K": 0.733, "500 K": 0.781, "600 K": 0.811}}, "dielectric_response": {"method": "Perturbation theory in r²SCAN+rVV10 by our DFT code, on a shifted 2×2×2 mesh, with the ions' part from the harmonic modes at Γ. One soft mode can dominate that part in a cell.", "known_error": "These weren't themselves checked against measurements. In 356 oxide cells both constants were a median 2% above those of a method in VASP, whose static constant erred by about 25% against measured oxides. That one was 1.6 to 1.8 times too high for five of nine films with much La or Zr, and only 0.4 to 0.6 of the four highest measured constants, those of Nb₂O₅, SrTa₂O₆, LaLuO₃ and a bismuth borate.", "electronic_dielectric_constant": 3.37, "static_dielectric_constant": 9.56, "mean_born_charges_e": {"Ba": 2.7, "N": -2.31, "O": -2.0, "Si": 3.02, "Y": 3.42}}, "run_times": ["r²SCAN+rVV10 relaxation, perturbation theory with a field and Allen–Feldman sums in our DFT code (99 atoms): 427 s on 16 vCPUs (AMD EPYC)."]}